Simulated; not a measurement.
{"formula": "CeNi2Sn2", "space_group": "P4/nmm", "property": "band gap", "method": {"name": "HSE06, without phonons or spin–orbit coupling", "program": "dft", "known_error": "In our tests HSE06 closed several narrow gaps, of up to 0.3 eV, and an optical one of 0.75 eV. A zero can also be false where the real crystal has a lower symmetry."}, "notes": ["The remaining notes are on the crystal's structure and ground state.", "r²SCAN leaves the 4f electron of trivalent Ce at the Fermi level, which can make an insulator a metal. A partly filled 4f shell has several states in r²SCAN, and a calculation can end in one that is up to 0.1 eV per atom above the lowest.", "r²SCAN can give a metal moments that are too large, or that the real one lacks, and can choose the wrong order."], "values": {"band_gap_eV": 0.0}, "measured": ["Measured: band gap 0 eV (CaBe2Ge2 type, a metal, no gap)."], "structure": {"origin_choice": 2, "cell": {"a": 4.446, "c": 10.051}, "sites": [["Ce", "2c", 0.25, 0.25, 0.239], ["Ni", "2a", 0.75, 0.25, 0], ["Ni", "2c", 0.25, 0.25, 0.6267], ["Sn", "2b", 0.75, 0.25, 0.5], ["Sn", "2c", 0.25, 0.25, 0.8756]], "relaxed_in": "r²SCAN", "starting_structure": "a calculated one from the Materials Project"}, "ground_state": {"method": "r²SCAN", "program": "dft", "energy_above_hull_meV_per_atom": 0, "band_gap_eV": 0.0, "band_gap_with_spin_orbit_eV": 0.0, "magnetic_order": "antiferromagnetic"}, "run_times": {"this_property": ["HSE06 single point with band energies, 2 runs (20 atoms, 75 k-points, bands at 16 k-points, spin-polarised): 33 to 35 min each on 32 vCPUs (AMD EPYC).", "PBEsol+U single point, 2 runs (20 atoms, 8 k-points, spin-polarised): 26 to 30 s each on 4 vCPUs (AMD EPYC).", "PBEsol+U search for the lowest filling of the orbitals (20 atoms, 8 k-points, spin-polarised, light settings): 1.7 min on 4 vCPUs (AMD EPYC).", "Together these used 36 vCPU-hours."]}}